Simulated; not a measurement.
{"formula": "PbFe12O19", "space_group": "P6_3/mmc", "property": "relaxed structure and ground state", "method": {"name": "r²SCAN0", "program": "dft", "in_general": "The crystal is relaxed with density functional theory in a plane-wave PAW code, using r²SCAN0, a hybrid of r²SCAN with a quarter of exact exchange, with spin. DFT starts from a learned potential's guess (PET-MAD or PET-OMat) where that lies near the starting structure, and from the starting structure too where the guess goes far. A few collinear magnetic orders are tried wherever a moment survives, and the relaxation keeps the starting symmetry unless such an order lowers it. All this is at 0 K, for perfectly ordered crystals, without zero-point energy, spin–orbit coupling, a Hubbard U or long-range dispersion forces. Here r²SCAN relaxes each crystal first and searches its magnetic orders. r²SCAN0 then relaxes it again on a coarser k-mesh, and its energy is corrected to the usual mesh by the change that r²SCAN shows between the two. In HSE06, where we tested it, that leaves an error of about 2 meV per atom in an insulator, and up to 20 in a metal. Where both functionals give a crystal no moments and a gap of over 0.15 eV, and r²SCAN shows that the coarser mesh displaces its structure, that is corrected in the same way.", "caveats": ["Spin–orbit coupling, which is left out, may narrow this gap. In our tests on 186 insulators with lead, pooled over methods from PBE and r²SCAN to hybrids and G₀W₀, it took 0.3 eV off the gap in the median, and up to 1.4."]}, "values": {"volume_Å3_per_atom": 10.66, "density_g_per_cm3": 5.75, "formation_energy_eV_per_atom": -1.99, "band_gap_eV": 4.24, "least_direct_gap_eV": 4.52, "magnetic_order": "ferrimagnetic", "net_spin_moment_μB_per_formula_unit": 20.0, "largest_atomic_spin_moment_μB": 4.07}, "structure": {"cell": {"a": 5.865, "c": 22.916}, "sites": [["Pb", "2c", "1/3", "2/3", 0.25], ["Fe", "2a", 0, 0, 0], ["Fe", "2b", 0, 0, 0.25], ["Fe", "4f", "1/3", "2/3", 0.5275], ["Fe", "4f", "1/3", "2/3", 0.6909], ["Fe", "12k", 0.1687, 0.3374, 0.1091], ["O", "4e", 0, 0, 0.1516], ["O", "4f", "1/3", "2/3", 0.055], ["O", "6h", 0.8179, 0.6358, 0.25], ["O", "12k", 0.1565, 0.313, 0.5524], ["O", "12k", 0.4967, 0.9934, 0.1502]], "relaxed_in": "r²SCAN0", "starting_structure": "a calculated one from the Materials Project", "before_relaxation": {"space_group": "P6_3/mmc", "cell": {"a": 5.966, "c": 23.222}, "sites": [["Pb", "2c", "1/3", "2/3", 0.25], ["Fe", "2a", 0, 0, 0], ["Fe", "2b", 0, 0, 0.25], ["Fe", "4f", "1/3", "2/3", 0.5269], ["Fe", "4f", "1/3", "2/3", 0.6909], ["Fe", "12k", 0.1678, 0.3356, 0.1085], ["O", "4e", 0, 0, 0.1522], ["O", "4f", "1/3", "2/3", 0.0562], ["O", "6h", 0.8174, 0.6348, 0.25], ["O", "12k", 0.1518, 0.3036, 0.5505], ["O", "12k", 0.4976, 0.9952, 0.1498]]}}, "notes_on_the_results": {"notes": ["Relaxed PbFe₁₂O₁₉: space group P6_3/mmc, 64 atoms in the primitive cell, 10.66 Å³ per atom, 5.75 g/cm³", "Neighbours: Pb has 12 O (6 at 2.82 and 6 at 2.94 Å) [PbO₁₂ anticuboctahedron]. Fe1, Fe4 and Fe5 have 6 O at 1.91 to 2.10 Å [FeO₆ octahedron, angles 81 to 99°]. Fe2 has 5 O (3 at 1.85 and 2 at 2.26 Å) [FeO₅ trigonal bipyramid]. Fe3 has 4 O (3 at 1.88 and 1 at 1.89 Å) [FeO₄ tetrahedron]. O1 has 4 Fe (3 at 1.97 and 1 at 2.26 Å). O2 and O4 have 4 Fe at 1.88 to 2.10 Å. O3 has 3 Fe (1 at 1.85 and 2 at 2.05 Å) and 2 Pb at 2.94 Å. O5 has 3 Fe (2 at 1.91 and 1 at 1.96 Å) and 1 Pb at 2.82 Å. The shortest Fe–Fe distance is 2.71 Å and Pb–Fe 3.39 Å.", "Formation energy: −1.990 eV per atom, from fcc Pb (space group Fm-3m), ferromagnetic bcc Fe (space group Im-3m) and O₂ molecules.", "Magnetism: undecided, since a doubled cell would be over our limit of 80 atoms, and so no order that alternates from cell to cell was tried. The results here are for the lowest order that was found without doubling the cell, which is ferrimagnetic, with a net moment of 20.00 μB per formula unit (μ₀M = 0.683 T). That doubt is from r²SCAN's search. Spins are parallel out to 3.03 Å, and opposed in all of the Fe1–Fe3 pairs at 3.44 Å and in all of the Fe3–Fe5 pairs at 3.48 Å. The moments within atomic spheres, whose radii are about 0.4 of each atom's shortest bond and so grow with it, are Fe1 4.07, Fe2 3.87, Fe3 −3.89, Fe4 −4.04, Fe5 4.00, O1 0.38, O2 0.08, O4 0.09, O5 0.18 μB. r²SCAN searched the magnetic orders from 86 collinear starts, and its best with opposed spins was then relaxed in r²SCAN0, as were parallel spins. In r²SCAN0 it lies 177 meV per Fe below them. In r²SCAN itself, the best order with opposed spins lies 350 meV per Fe below parallel spins.", "r²SCAN had relaxed the crystal to 10.70 Å³ per atom.", "Band gap (r²SCAN0): 4.24 eV, from the top of the valence bands at Γ in the majority spin to the bottom of the conduction bands at Γ in the other. The least direct gap within one spin is 4.52 eV, at a point near k = (0.19, 0, 0). Spin–orbit coupling, which is left out, may narrow this gap. In our tests on 186 insulators with lead, pooled over methods from PBE and r²SCAN to hybrids and G₀W₀, it took 0.3 eV off the gap in the median, and up to 1.4. On this structure r²SCAN's gap is 0.93 eV, and its least direct gap within one spin is 1.39 eV. Here k is in the reciprocal axes of the conventional cell."]}, "run_times": {"this_calculation": ["The learned potential PET-OMat, first guess at the structure, which DFT may not use (64 atoms): 9 s on 4 vCPUs (Intel Xeon).", "r²SCAN single point, 90 runs (64 atoms): from 11 s (50 k-points, light settings) to 2.8 min (50 k-points, spin-polarised, light settings) on 16 vCPUs, summing to 74 min.", "r²SCAN single point, 2 runs (64 atoms, 9 k-points, spin-polarised): 53 to 58 s each on 4 vCPUs (Intel Xeon).", "r²SCAN relaxation, 5 runs (64 atoms, spin-polarised): from 41 s (98 k-points, 2 steps) to 2.4 min (50 k-points, 9 steps) on 16 vCPUs, summing to 6.3 min.", "r²SCAN0 single point, 3 runs (64 atoms, 9 k-points, spin-polarised): 54 to 64 s each on 32 vCPUs, summing to 3.0 min.", "PBEsol+U single point, 2 runs (64 atoms, 9 k-points, spin-polarised): 20 to 22 s each on 4 vCPUs (AMD EPYC).", "r²SCAN0 single point, 2 runs (64 atoms, 9 k-points, spin-polarised): 4.1 to 7.4 min each on 32 vCPUs.", "r²SCAN0 relaxation, 2 runs (64 atoms, 9 k-points, spin-polarised): 3.1 min (5 steps) and 3.1 min (6 steps) on 32 vCPUs (AMD EPYC).", "r²SCAN single point with band energies, 2 runs (64 atoms, 98 k-points, spin-polarised): 64 s (bands at 13 k-points) and 88 s (bands at 46 k-points) on 16 vCPUs (AMD EPYC).", "r²SCAN0 single point with band energies (64 atoms, 9 k-points, bands at 1 k-point, spin-polarised): 61 s on 32 vCPUs (AMD EPYC).", "Together these used 34 vCPU-hours."]}}